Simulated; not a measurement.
{"formula": "BaGe(SO4)2", "space_group": "R-3m", "property": "phonon spectrum", "method": {"name": "harmonic phonons by finite displacements in r²SCAN", "program": "Our DFT code for the forces and phonopy 4.13 for the interpolation, with our own scripts for the force constants and sums", "known_error": "In our tests of r²SCAN, 11 of 136 crystals with a measured structure had an imaginary mode, and in 7 crystals whose lowest mode was at 20i to 73i cm⁻¹, VASP's lay within 9 cm⁻¹ of it."}, "notes": ["The force constants are from frozen waves at 4 distinct wavevectors, on a superlattice that is at least 10 Å across.", "The LO–TO splitting is from Born charges and ε∞ found by perturbation theory in our DFT code with r²SCAN.", "The optical frequencies at Γ are without the shift of the longitudinal modes.", "The zone's boundary is listed only where a wave doubles the cell.", "The dispersion's lines are in the reciprocal axes of the conventional cell, and run from Γ up to the wave that doubles the primitive cell. A point with * is interpolated, which is least sure for the lowest branches, and can make a real mode imaginary. At ζ = 0 the longitudinal modes have their shift for that direction.", "A negative frequency is an imaginary one.", "Wavevectors q are in the reciprocal axes of the conventional cell.", "The remaining notes are on the crystal's structure and ground state.", "The gap in r²SCAN is typically 20 to 30% too narrow, by our tests."], "caution": "Some of these results are doubtful; see the notes after them.", "structure": {"cell": {"a": 5.356, "c": 18.78}, "sites": [["Ba", "3a", 0, 0, 0], ["Ge", "3b", 0, 0, 0.5], ["S", "6c", 0, 0, 0.2278], ["O", "6c", 0, 0, 0.1501], ["O", "18h", 0.1504, 0.8496, 0.256]], "relaxed_in": "r²SCAN", "starting_structure": "a calculated one from the Alexandria database"}, "values": {"has_imaginary_modes": true, "most_imaginary_frequency_cm-1": -155, "most_imaginary_at": "q = (0, 1/2, 1)", "highest_frequency_cm-1": 1226, "optical_frequencies_at_gamma_cm-1": [53, 53, 67, 76, 76, 83, 83, 122, 146, 147, 147, 149, 180, 180, 205, 430, 430, 440, 440, 585, 585, 601, 601, 611, 636, 963, 977, 1018, 1018, 1061, 1061, 1178, 1180], "highest_longitudinal_frequency_at_gamma_cm-1": 1226, "frequencies_at_zone_boundary_cm-1": {"q = (0, 1/2, 1)": [-155, -77, 58, 62, 67, 77, 81, 100, 113, 119, 130, 152, 170, 171, 185, 191, 196, 216, 423, 425, 441, 473, 583, 591, 601, 603, 613, 622, 969, 969, 1037, 1040, 1043, 1123, 1179, 1196], "q = (1/2, 0, 1/2)": [-152, -118, 58, 62, 75, 83, 85, 105, 126, 134, 136, 141, 149, 149, 188, 189, 213, 215, 422, 432, 446, 463, 584, 598, 600, 603, 612, 622, 969, 969, 1022, 1056, 1059, 1128, 1178, 1181], "q = (0, 0, 3/2)": [28, 28, 58, 58, 74, 74, 102, 122, 133, 133, 136, 136, 144, 151, 163, 163, 181, 191, 433, 433, 433, 433, 587, 587, 599, 599, 630, 639, 965, 976, 1036, 1036, 1042, 1042, 1175, 1226]}, "dispersion_cm-1": {"(ζ, 0, 0)": {"ζ = 0": [0, 0, 0, 53, 65, 67, 75, 76, 83, 122, 146, 147, 147, 149, 180, 180, 205, 242, 430, 435, 440, 440, 585, 601, 601, 602, 611, 636, 963, 977, 1018, 1061, 1061, 1144, 1178, 1180], "ζ = 3/4*": [-84, -64, 50, 53, 66, 76, 91, 98, 107, 122, 136, 153, 154, 166, 176, 192, 193, 207, 423, 432, 444, 450, 582, 583, 601, 601, 621, 629, 966, 973, 1028, 1050, 1057, 1092, 1176, 1205], "ζ = 3/2": [-155, -77, 58, 62, 67, 77, 81, 100, 113, 119, 130, 152, 170, 171, 185, 191, 196, 216, 423, 425, 441, 473, 583, 591, 601, 603, 613, 622, 969, 969, 1037, 1040, 1043, 1123, 1179, 1196]}, "(ζ, ζ, 0)": {"ζ = 0": [0, 0, 0, 53, 65, 67, 75, 76, 83, 122, 146, 147, 147, 149, 180, 180, 205, 242, 430, 435, 440, 440, 585, 601, 601, 602, 611, 636, 963, 977, 1018, 1061, 1061, 1144, 1178, 1180], "ζ = 1/3*": [-152, 21, 60, 67, 76, 79, 100, 106, 117, 136, 137, 139, 144, 166, 177, 190, 190, 199, 423, 431, 444, 468, 582, 598, 600, 607, 615, 615, 966, 966, 1038, 1047, 1057, 1120, 1179, 1185], "ζ = 1/2": [-155, -77, 58, 62, 67, 77, 81, 100, 113, 119, 130, 152, 170, 171, 185, 191, 196, 216, 423, 425, 441, 473, 583, 591, 601, 603, 613, 622, 969, 969, 1037, 1040, 1043, 1123, 1179, 1196]}, "(0, 0, ζ)": {"ζ = 0": [0, 0, 0, 53, 53, 75, 75, 83, 83, 121, 146, 147, 147, 149, 180, 180, 204, 205, 430, 430, 440, 440, 585, 585, 601, 601, 632, 636, 964, 977, 1018, 1018, 1061, 1061, 1178, 1226], "ζ = 3/4*": [17, 17, 65, 65, 66, 75, 75, 94, 94, 122, 145, 150, 150, 150, 172, 172, 190, 203, 431, 431, 437, 437, 586, 586, 600, 600, 631, 638, 965, 977, 1024, 1024, 1054, 1054, 1177, 1226], "ζ = 3/2": [28, 28, 58, 58, 74, 74, 102, 122, 133, 133, 136, 136, 144, 151, 163, 163, 181, 191, 433, 433, 433, 433, 587, 587, 599, 599, 630, 639, 965, 976, 1036, 1036, 1042, 1042, 1175, 1226]}}, "density_of_states": {"bin_width_cm-1": 100, "percent_of_modes": [16, 26, 3, 0, 11, 7, 9, 0, 0, 6, 9, 7, 1], "percent_imaginary": 4.5}, "mean_frequency_cm-1": null, "zero_point_energy_meV_per_atom": null, "vibrational_entropy_J_per_K_mol_atoms": null, "isochoric_heat_capacity_J_per_K_mol_atoms": null}, "ground_state": {"method": "r²SCAN", "program": "our DFT code", "energy_above_hull_meV_per_atom": 104, "magnetic_order": "none"}, "notes_on_the_results": {"notes": ["There are imaginary modes at 2 of the 4 wavevectors that were calculated. The lowest calculated mode is 155i cm⁻¹ at q = (0, 1/2, 1). It has 55% of its kinetic energy on Ge and 42% on O. So the crystal would distort at 0 K, unless zero-point motion prevents it. Heat can make such a structure stable, which harmonic phonons can't show.", "The sums over the modes don't count as values, since they need every mode to be real. With every imaginary mode, which is 4.5% of all, taken as a real one of the same size, the sums over the zone give a mean frequency of 449 cm⁻¹, a zero-point energy of 83.5 meV per atom, and at 298 K an entropy of 22.8 and a heat capacity of 17.0 J/(K·mol of atoms). The lowest gap in the spectrum runs from 242 to 419 cm⁻¹."]}, "run_times": {"this_property": ["Our DFT code, r²SCAN single point, 13 runs (12 atoms, 128 k-points): 8 to 25 s each on 4 vCPUs (Intel Xeon), summing to 4.5 min.", "Our DFT code, r²SCAN single point, 29 runs (24 atoms, 64 k-points): 7 to 16 s each on 16 vCPUs, summing to 5.0 min.", "Our DFT code, r²SCAN DFPT permittivity and Born charges with their ground state (12 atoms, 108 k-points, further k-points of its own for the field's response): 8 s on 16 vCPUs (AMD EPYC).", "phonopy, phonon spectrum and thermal properties from given force constants (12 atoms): 4 s on 4 vCPUs (AMD EPYC).", "phonopy, phonon density of states from given force constants (12 atoms): 3 s on 4 vCPUs (AMD EPYC).", "phonopy, phonon dispersion from given force constants (12 atoms): 2 s on 4 vCPUs (AMD EPYC).", "Together these used 1.7 vCPU-hours."]}}